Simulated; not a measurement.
{"formula": "Pb2ZrTiO6", "space_group": "Cm", "property": "surface energy and band edges", "of": {"face": "(1 1 -1)", "terminations": ["half a plane of O, with Zr at 0.21 Å beneath it as cut", "half a plane of O, with Pb at 0.46 Å beneath it as cut"]}, "method": {"name": "r²SCAN on a slab", "program": "dft"}, "notes": ["The cut leaves half of one plane on each side, and a face that ends in a whole plane can have very different values.", "The slab's two sides differ, so its energy and stress are their means, and any pair of numbers is in the order of the terminations.", "The slab is bare and stoichiometric. A learned potential (PET-OMat) chose its cut.", "The values leave out spin–orbit coupling.", "The remaining notes are on the crystal's structure and ground state.", "In a wide-gap oxide of Ti, V, Nb, Ta, Mo or W, the gap in r²SCAN is typically 0 to 15% below the measured edge of absorption, by our tests.", "With spin–orbit coupling a gap in r²SCAN is usually too narrow, so it needn't be nearer the real one than the gap without."], "caution": "Some of these results are doubtful; see the notes after them.", "structure": {"cell": {"a": 5.962, "b": 5.804, "c": 7.983, "beta": 90.44}, "sites": [["Pb", "2a", 0, 0, 0], ["Pb", "2a", 0.001, 0, 0.5207], ["Zr", "2a", 0.4454, 0, 0.2727], ["Ti", "2a", 0.4693, 0, 0.7731], ["O", "2a", 0.3984, 0, 0.0136], ["O", "2a", 0.4001, 0, 0.5399], ["O", "4b", 0.1559, 0.2506, 0.7797], ["O", "4b", 0.1641, 0.2363, 0.2844]], "relaxed_in": "r²SCAN", "starting_structure": "a calculated one from the Alexandria database", "slab": {"atoms": 50, "thickness_A": 18.5, "surface_cell": {"a": 4.16, "b": 8.98, "gamma": 89.6}}}, "values": {"mean_surface_energy_J_per_m2": null, "ionisation_energy_eV": null, "electron_affinity_eV": null}, "ground_state": {"method": "r²SCAN", "program": "dft", "energy_above_hull_meV_per_atom": 29, "magnetic_order": "none"}, "notes_on_the_results": {"notes": ["Those differ slightly, which adds to the error of any difference between the runs, and can by itself fail a check.", "As cut, the slab has an electric field inside, from a polar cut or from charge that passes between its sides, and it wasn't relaxed. Another termination of this face needn't have one. Such a field tilts a slab's levels, and makes its energy depend on its thickness. So its figures are unreliable, and none is given as a value.", "The cut breaks 10.7 Pb–O (2.38 to 2.69 Å), 5.4 Zr–O (2.15 to 2.17 Å) and 2.7 Ti–O (2.37 Å) bonds per nm², besides 8.0 Pb–O (2.82 to 2.97 Å) contacts, for the two new faces together.", "The remaining notes are on the crystal's structure and ground state.", "Another structure of this formula, one from the Materials Project in space group P4mm, lies 8 meV per atom below the crystal."], "on_the_method": {"known_error": "None applies, since it gives no value."}}, "run_times": {"this_property": ["The learned potential PET-OMat, first guess at the structure, which DFT may not use (10 atoms): 7 s on 4 vCPUs (AMD EPYC).", "The learned potential PET-OMat, screening and relaxations of candidate slabs, 6 runs (at most 128 atoms): from 38 s (1 face) to 7.7 min (12 faces) on 16 vCPUs, summing to 15 min.", "r²SCAN single point (30 atoms, 25 k-points, cell with vacuum): 93 s on 4 vCPUs (AMD EPYC).", "r²SCAN single point (30 atoms, 169 k-points, cell with vacuum): 2.8 min on 16 vCPUs (AMD EPYC).", "r²SCAN single point, 8 runs: from 12 s (10 atoms, 100 k-points) to 36 s (40 atoms, 6 k-points, cell with vacuum) on 4 vCPUs (AMD EPYC), summing to 3.1 min.", "r²SCAN single point, 24 runs: from 9 s (20 atoms, 63 k-points) to 6.8 min (100 atoms, 49 k-points, cell with vacuum) on 16 vCPUs (AMD EPYC), summing to 38 min.", "r²SCAN relaxation in a fixed cell, 4 runs (9 k-points, cell with vacuum): from 29 s (40 atoms, 8 steps) to 59 s (60 atoms, 10 steps) on 16 vCPUs (AMD EPYC), summing to 2.7 min.", "r²SCAN single point with band energies, 2 runs (60 atoms, 12 k-points, bands at 29 k-points, cell with vacuum): 64 to 77 s each on 16 vCPUs (AMD EPYC).", "r²SCAN single point with band energies, 2 runs (10 atoms, bands at 1 k-point): 6 s (48 k-points) and 10 s (50 k-points) on 4 vCPUs (AMD EPYC).", "HSE06 single point with band energies (10 atoms, 48 k-points, bands at 1 k-point): 15 s on 16 vCPUs (AMD EPYC).", "HSE06 single point, 2 runs (40 atoms, 6 k-points, cell with vacuum): 38 to 47 s each on 16 vCPUs (AMD EPYC).", "Together these used 17 vCPU-hours.", "These runs were for 11 cuts of its faces together."]}}